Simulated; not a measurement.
{"formula": "CsNbF6", "space_group": "R-3", "property": "refractive index and optical absorption", "method": {"name": "r²SCAN by independent particles, moved to HSE06's gap, without excitons, local fields, phonons or spin–orbit coupling", "program": "dft", "known_error": "In our tests on 54 crystals with direct gaps over 1.2 eV, it missed the refractive index measured below the gap by 3% on average, while Abbe numbers were about a quarter too high, and absorption near the edge was often only half the measured."}, "notes": ["The onsets share the error of HSE06's gap. We have no test on such crystals, and in our tests on other compounds of early transition metals HSE06 was usually wider than the measured gap, mostly an edge of absorption, by 0.4 to 1.0 eV.", "Coordinates of k are in the reciprocal axes of the conventional cell.", "The remaining notes are on the crystal's structure and ground state.", "The gap of a halide in r²SCAN is typically 25 to 35% too narrow, by our tests."], "values": {"refractive_index_at_long_wavelengths": 1.53, "electronic_permittivity": 2.33, "refractive_index_at_589_nm": 1.54, "refractive_index_at_589_nm_by_polarisation": {"across c": 1.54, "along c": 1.55}, "birefringence_at_long_wavelengths": 0.013, "birefringence_at_589_nm": 0.013, "abbe_number": 59, "onset_of_direct_absorption_at_1_per_μm_eV": 7.71, "onset_above_band_gap_eV": 0.04, "onset_of_direct_absorption_at_10_per_μm_eV": 8.05, "direct_absorption_at_589_nm_per_μm": 0, "efficiency_of_an_ideal_solar_cell_0.5_μm_thick_by_direct_absorption_percent": 0.0}, "structure": {"cell": {"a": 7.869, "c": 8.106}, "sites": [["Cs", "3a", 0, 0, 0], ["Nb", "3b", 0, 0, 0.5], ["F", "18f", 0.0502, 0.2162, 0.6381]], "relaxed_in": "r²SCAN", "starting_structure": "a measured one from the Crystallography Open Database"}, "ground_state": {"method": "r²SCAN", "program": "dft", "energy_above_hull_meV_per_atom": 0, "magnetic_order": "none"}, "notes_on_the_results": {"notes": ["Every transition is moved up by 1.47 eV, which makes the least direct gap 7.71 eV, as in HSE06. The band gap in HSE06 is 7.67 eV, and without phonons nothing is absorbed between the two.", "The transition across r²SCAN's least direct gap, at the zone-boundary point k = (0.5, 0.5, 0), is forbidden or nearly so: its Kane energy 2|p|²/m is under 0.01 eV. The first transition at that point whose mean Kane energy is 1 eV or more lies 0.37 eV higher.", "The polarisations' onsets lie close together: their spread, from where one reaches 1 per μm to where all do, is 0.01 eV.", "Up to 15 eV, the mean ε₂, smoothed, has peaks of 8.7 at 8.3 eV and 5.6 at 12.5 eV."]}, "run_times": {"this_property": ["HSE06 single point with band energies (8 atoms, 54 k-points, bands at 4 k-points): 12 s on 16 vCPUs (AMD EPYC).", "r²SCAN single point with independent-particle optics, 2 runs (8 atoms, 128 k-points): 7 s (1 k-point for the optics, 25 empty bands) and 5.9 min (37 empty bands) on 4 vCPUs (AMD EPYC).", "Together these used 27 vCPU-minutes."]}}